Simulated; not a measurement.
{"series": "Capture at the levels of F_O–Sr_Hf in Hf₀.₅Zr₀.₅O₂ in hafnia's polar orthorhombic form, with Hf and Zr in alternate (001) planes", "what_changes": "the charge", "about": "These values are gathered from the members' own records, and the series may have further members that aren't given here. A pair of members is compared in the methods that have both. The methods disagree on it if two put it in opposite orders, each by more than any stated margin, and it's otherwise too close to tell if one is within that margin. Signs are counted likewise. A percentage is null where the mean size is within the margin. Agreement between methods doesn't show that they're right.", "quantities": [{"quantity": "the level above the valence band, in eV", "methods_and_checks": ["DFT, in supercells of 120 to 224 sites, with the screened hybrid HSE06, r²SCAN with 1/ε∞ of exact exchange (DD-r²SCAN), the middle-range hybrid HISS and plain r²SCAN. Each has its own band edges and its own curves, along the line between the two charges' minima. A small v is a vacancy. HSE06's levels passed their lab check, missing 55 measured ones, mostly in Si, Ge and GaN, by 0.13 eV on average (10% of the gap), while HISS's and r²SCAN's failed it. HSE06's differences within a host missed by 0.14 eV, nearly their own mean size, its only three in oxides were about 0.4 eV too shallow, and no gate oxide or silicon nitride was checked."], "members": [{"member": "(+2/+1)", "note": "It lies on site 1 of O's 4 kinds (1 Hf and 2 Zr at a mean 2.11 Å in the crystal). Its own record has further notes. It's outside the gap in r²SCAN.", "HSE06": 0.58, "DD-r²SCAN": 0.94, "r²SCAN": -0.01}, {"member": "(+1/0)", "note": "It lies on site 1 of O's 4 kinds (1 Hf and 2 Zr at a mean 2.11 Å in the crystal). 0 is never the stable charge. Its own record has further notes.", "HSE06": 1.33, "DD-r²SCAN": 1.5, "HISS": 1.9}, {"member": "(0/-1)", "note": "It lies on site 2 of O's 4 kinds (2 Hf and 1 Zr at a mean 2.11 Å in the crystal). 0 is never the stable charge.", "HSE06": 0.82, "DD-r²SCAN": 1.17, "HISS": 1.22, "r²SCAN": 0.21}, {"member": "(-2/-3)", "note": "It lies on site 1 of O's 4 kinds (1 Hf and 2 Zr at a mean 2.11 Å in the crystal). -2 is never the stable charge. Its own record has further notes. It's outside the gap in r²SCAN.", "HSE06": 5.44, "DD-r²SCAN": 5.9, "HISS": 6.25, "r²SCAN": 4.61}]}, {"quantity": "the mean of the two charges' relaxation energies, in eV", "methods_and_checks": ["DFT, in supercells of 120 to 224 sites, with the screened hybrid HSE06, r²SCAN with 1/ε∞ of exact exchange (DD-r²SCAN), the middle-range hybrid HISS and plain r²SCAN. Each has its own band edges and its own curves, along the line between the two charges' minima. A small v is a vacancy. These missed their lab check: 20 in HSE06, mostly in GaN, were too large by 0.17 eV on average (53% of their mean), as an offset and not a factor, though changes within a host were good to 28%."], "members": [{"member": "(+2/+1)", "note": "It lies on site 1 of O's 4 kinds (1 Hf and 2 Zr at a mean 2.11 Å in the crystal). Its own record has further notes. HSE06's, DD-r²SCAN's and r²SCAN's rest on an extended curve.", "DD-r²SCAN": 1.35, "HISS": 1.42}, {"member": "(+1/0)", "note": "It lies on site 1 of O's 4 kinds (1 Hf and 2 Zr at a mean 2.11 Å in the crystal). 0 is never the stable charge. Its own record has further notes. HSE06's, DD-r²SCAN's, HISS's and r²SCAN's rest on an extended curve. In r²SCAN the relaxation energy of F_O–Sr_Hf(+1) is from a calculated point that the curves leave out, where the carrier has partly spread.", "HSE06": 3.45, "DD-r²SCAN": 3.53, "HISS": 3.94}, {"member": "(0/-1)", "note": "It lies on site 2 of O's 4 kinds (2 Hf and 1 Zr at a mean 2.11 Å in the crystal). 0 is never the stable charge. HSE06's, DD-r²SCAN's, HISS's and r²SCAN's rest on an extended curve.", "HSE06": 1.33, "DD-r²SCAN": 1.39, "HISS": 1.5, "r²SCAN": 1.03}, {"member": "(-2/-3)", "note": "It lies on site 1 of O's 4 kinds (1 Hf and 2 Zr at a mean 2.11 Å in the crystal). -2 is never the stable charge. Its own record has further notes. r²SCAN's rests on an extended curve.", "HSE06": 0.89, "DD-r²SCAN": 0.94, "HISS": 1.08, "r²SCAN": 0.75}]}, {"quantity": "the classical barrier to capturing an electron, in eV, where the level is in the gap and the curves give one under 2.5", "methods_and_checks": ["DFT, in supercells of 120 to 224 sites, with the screened hybrid HSE06, r²SCAN with 1/ε∞ of exact exchange (DD-r²SCAN), the middle-range hybrid HISS and plain r²SCAN. Each has its own band edges and its own curves, along the line between the two charges' minima. A small v is a vacancy. These missed their lab check: half of 16 in HSE06 were 0.12 to 2.3 eV where the measured activation energy is under 0.09, so a high one doesn't show that the real capture is slow."], "members": [{"member": "(+2/+1)", "note": "It lies on site 1 of O's 4 kinds (1 Hf and 2 Zr at a mean 2.11 Å in the crystal). Its own record has further notes. DD-r²SCAN's rests on an extended curve."}, {"member": "(+1/0)", "note": "It lies on site 1 of O's 4 kinds (1 Hf and 2 Zr at a mean 2.11 Å in the crystal). 0 is never the stable charge. Its own record has further notes. HSE06's, DD-r²SCAN's and HISS's rest on an extended curve.", "HSE06": 0.0, "DD-r²SCAN": 0.01, "HISS": 0.0}, {"member": "(0/-1)", "note": "It lies on site 2 of O's 4 kinds (2 Hf and 1 Zr at a mean 2.11 Å in the crystal). 0 is never the stable charge."}, {"member": "(-2/-3)", "note": "It lies on site 1 of O's 4 kinds (1 Hf and 2 Zr at a mean 2.11 Å in the crystal). -2 is never the stable charge. Its own record has further notes.", "DD-r²SCAN": 0.07}]}, {"quantity": "the classical barrier to capturing a hole, in eV, where the level is in the gap and the curves give one under 2.5", "methods_and_checks": ["DFT, in supercells of 120 to 224 sites, with the screened hybrid HSE06, r²SCAN with 1/ε∞ of exact exchange (DD-r²SCAN), the middle-range hybrid HISS and plain r²SCAN. Each has its own band edges and its own curves, along the line between the two charges' minima. A small v is a vacancy. These missed their lab check: half of 16 in HSE06 were 0.12 to 2.3 eV where the measured activation energy is under 0.09, so a high one doesn't show that the real capture is slow."], "members": [{"member": "(+2/+1)", "note": "It lies on site 1 of O's 4 kinds (1 Hf and 2 Zr at a mean 2.11 Å in the crystal). Its own record has further notes. HSE06's and DD-r²SCAN's rest on an extended curve.", "HSE06": 0.08, "DD-r²SCAN": 0.02, "HISS": 0.03}, {"member": "(+1/0)", "note": "It lies on site 1 of O's 4 kinds (1 Hf and 2 Zr at a mean 2.11 Å in the crystal). 0 is never the stable charge. Its own record has further notes."}, {"member": "(0/-1)", "note": "It lies on site 2 of O's 4 kinds (2 Hf and 1 Zr at a mean 2.11 Å in the crystal). 0 is never the stable charge. HSE06's, DD-r²SCAN's, HISS's and r²SCAN's rest on an extended curve.", "HSE06": 0.03, "DD-r²SCAN": 0.0, "HISS": 0.0}, {"member": "(-2/-3)", "note": "It lies on site 1 of O's 4 kinds (1 Hf and 2 Zr at a mean 2.11 Å in the crystal). -2 is never the stable charge. Its own record has further notes. HSE06's is over 2.5."}]}]}